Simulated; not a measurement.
{"formula": "MnAs2O6", "space_group": "P-31m", "property": "phonon spectrum", "method": {"name": "harmonic phonons by finite displacements in r²SCAN+U", "program": "The DFT code for the forces and phonopy 4.13 for the interpolation, with our own scripts for the force constants and sums", "known_error": "In our tests of r²SCAN on magnetic insulators, mostly with a U, the highest optical frequency at Γ, without any longitudinal shift, was typically 1% from the measured one and at worst 35% (17 crystals), and the entropy, which lacks the spins' part, up to 22% too low (4)."}, "notes": ["The force constants are from frozen waves at 9 distinct wavevectors, on a superlattice that is at least 13 Å across.", "In its magnetic state the force constants repeat in a cell 2 times the primitive one, in which modes are counted.", "The LO–TO splitting is from Born charges and ε∞ found by perturbation theory with PBEsol+U, on the crystal as relaxed in PBEsol+U, with a U of 3.9 eV on Mn, so the longitudinal modes and the highest frequency are less sure than the rest.", "The modes are counted in a larger cell than the crystal's primitive one, and each wave holds several of the crystal's own. So Γ, the zone's boundary and a wave that doubles the cell are here the larger cell's, and no frequency counts as the crystal's value at one of those.", "The sums over the modes are given whether or not the crystal survives to each temperature, and leave out anharmonicity, thermal expansion and the spins' part.", "An instability between the calculated wavevectors could be missed, as could a weak one to a uniform strain.", "The Debye temperature is that of a Debye spectrum with the same mean frequency, and can lie far from the usual one, which rests on the sound waves.", "The dispersion's lines are in the reciprocal axes of the conventional cell, and run from Γ up to the wave that doubles the cell in which modes are counted, so each point also has the modes that are folded onto it. A point with * is interpolated, which is least sure for the lowest branches, and can make a real mode imaginary. At ζ = 0 the longitudinal modes have their shift for that direction. The moments make some equivalent directions unlike. Each line is only one of those, and its indices don't say which.", "Wavevectors q are in the reciprocal axes of the conventional cell.", "The remaining notes are on the crystal's structure and ground state.", "In our tests on oxides of divalent Mn or Ni, the gap in r²SCAN with a U was mostly too narrow, by up to 1.8 eV.", "r²SCAN+U can choose the wrong magnetic order, or give one to a crystal that really has none."], "values": {"has_imaginary_modes": false, "highest_frequency_cm-1": 776, "dispersion_in_the_larger_cell_cm-1": {"(ζ, 0, 0)": {"ζ = 0": [0, 0, 0, 103, 126, 153, 169, 170, 173, 182, 187, 198, 205, 270, 279, 293, 302, 302, 325, 332, 347, 350, 355, 365, 415, 415, 420, 421, 442, 476, 516, 523, 533, 533, 536, 583, 606, 606, 608, 610, 630, 643, 647, 650, 663, 688, 701, 726, 729, 730, 737, 741, 742, 759], "ζ = 1/4*": [62, 86, 113, 138, 153, 155, 158, 166, 179, 180, 180, 194, 197, 248, 272, 289, 292, 305, 322, 327, 335, 360, 371, 385, 395, 397, 407, 422, 443, 479, 498, 522, 530, 549, 569, 575, 592, 594, 622, 622, 627, 636, 639, 651, 673, 684, 700, 729, 730, 730, 735, 743, 745, 758], "ζ = 1/2": [103, 111, 126, 132, 151, 153, 154, 158, 169, 173, 185, 205, 270, 279, 285, 287, 292, 293, 314, 325, 332, 337, 350, 355, 364, 368, 432, 442, 456, 476, 511, 516, 523, 531, 578, 583, 606, 608, 610, 616, 628, 643, 647, 650, 663, 688, 691, 726, 731, 732, 737, 739, 745, 759]}, "(ζ, ζ, 0)": {"ζ = 0": [0, 0, 0, 103, 126, 153, 169, 170, 173, 182, 187, 198, 205, 270, 279, 293, 302, 302, 325, 332, 347, 350, 355, 365, 415, 415, 420, 421, 442, 476, 516, 523, 533, 533, 536, 583, 606, 606, 608, 610, 630, 643, 647, 650, 663, 688, 701, 726, 729, 730, 737, 741, 742, 759], "ζ = 1/3*": [113, 123, 135, 135, 149, 151, 159, 160, 168, 174, 175, 197, 219, 261, 262, 277, 281, 285, 337, 344, 345, 351, 370, 385, 386, 388, 403, 409, 463, 465, 485, 513, 547, 552, 555, 581, 584, 586, 605, 613, 614, 628, 643, 679, 691, 702, 703, 704, 730, 732, 734, 739, 753, 762], "ζ = 1/2": [103, 111, 126, 132, 151, 153, 154, 158, 169, 173, 185, 205, 270, 279, 285, 287, 292, 293, 314, 325, 332, 337, 350, 355, 364, 368, 432, 442, 456, 476, 511, 516, 523, 531, 578, 583, 606, 608, 610, 616, 628, 643, 647, 650, 663, 688, 691, 726, 731, 732, 737, 739, 745, 759]}, "(0, 0, ζ)": {"ζ = 0": [0, 0, 0, 103, 126, 153, 169, 170, 170, 173, 198, 205, 243, 270, 279, 293, 302, 302, 325, 332, 350, 352, 355, 365, 365, 415, 415, 421, 442, 476, 516, 523, 533, 533, 536, 536, 583, 606, 606, 608, 610, 630, 647, 650, 663, 688, 701, 726, 730, 737, 741, 742, 759, 761], "ζ = 1/4*": [47, 49, 100, 117, 121, 142, 161, 162, 162, 180, 187, 202, 242, 277, 278, 287, 287, 298, 322, 333, 352, 358, 361, 375, 376, 414, 415, 416, 438, 467, 513, 519, 520, 527, 550, 550, 584, 598, 598, 607, 628, 629, 634, 635, 683, 698, 711, 728, 729, 735, 744, 745, 755, 771], "ζ = 1/2": [79, 79, 111, 132, 147, 147, 147, 151, 154, 158, 185, 205, 240, 274, 274, 285, 287, 292, 314, 337, 356, 364, 368, 379, 379, 404, 415, 415, 432, 456, 511, 519, 519, 531, 551, 551, 578, 589, 589, 606, 616, 628, 640, 643, 691, 694, 726, 731, 732, 739, 745, 746, 747, 776]}}, "density_of_states": {"bin_width_cm-1": 40, "percent_of_modes": [0, 1, 4, 8, 9, 2, 4, 5, 7, 7, 5, 3, 3, 5, 6, 9, 3, 6, 11, 1]}, "mean_frequency_cm-1": 434, "mean_frequency_by_element_cm-1": {"Mn": 169, "As": 322, "O": 516}, "debye_temperature_of_the_mean_frequency_K": 834, "widest_gap_cm-1": 0, "zero_point_energy_meV_per_atom": 80.8, "vibrational_free_energy_meV_per_atom": {"50 K": 81, "100 K": 80, "200 K": 74, "298 K": 61, "600 K": -10, "1000 K": -157}, "vibrational_entropy_J_per_K_mol_atoms": {"50 K": 0.6, "100 K": 3.0, "200 K": 9.1, "298 K": 15.1, "600 K": 29.2, "1000 K": 41.1}, "isochoric_heat_capacity_J_per_K_mol_atoms": {"50 K": 1.7, "100 K": 5.6, "200 K": 12.6, "298 K": 17.2, "600 K": 22.4, "1000 K": 24.0}, "isochoric_specific_heat_at_298_K_J_per_g_K": 0.514, "mean_on_site_force_constant_N_per_m": {"Mn": 105, "As": 604, "O": 282}, "rms_displacement_along_one_axis_at_298_K_Å": {"Mn": 0.08, "As": 0.058, "O": 0.071}, "rms_displacement_along_one_axis_at_0_K_Å": {"Mn": 0.045, "As": 0.032, "O": 0.051}, "rms_displacement_by_axis_at_298_K_Å": {"Mn": {"c": 0.075, "perpendicular to c": 0.083}, "As": {"c": 0.066, "perpendicular to c": 0.053}, "O": {"c": 0.074, "perpendicular to c": 0.069}}}, "structure": {"cell": {"a": 4.811, "c": 4.711}, "sites": [["Mn", "1a", 0, 0, 0], ["As", "2d", "1/3", "2/3", 0.5], ["O", "6k", 0.369, 0, 0.284]], "relaxed_in": "r²SCAN+U (U = 1.7 eV on Mn)", "starting_structure": "a calculated one from the Materials Project"}, "ground_state": {"method": "r²SCAN+U", "program": "dft", "energy_above_hull_meV_per_atom": 0, "magnetic_order": "antiferromagnetic"}, "notes_on_the_results": {"notes": ["At Γ the optical modes are at 103, 126, 153, 169, 170 (×2), 173, 182, 198, 205, 270, 279, 293, 302 (×2), 325, 332, 347, 350, 355, 365, 365, 415 (×2), 421, 442, 476, 516, 523, 533 (×2), 536, 536, 583, 606, 606, 608, 610, 630, 643, 647, 650, 663, 688, 701, 726, 730, 737, 741, 742 and 759 cm⁻¹. That is without the field of a longitudinal wave, with which the highest is 761 cm⁻¹.", "On the zone's boundary, where a wave doubles the cell, the lowest mode at each point is 79 cm⁻¹ at q = (0, 0, 1/2), 91 cm⁻¹ at q = (1/4, 0, 1/4), 103 cm⁻¹ at q = (1/2, 0, 0), 109 cm⁻¹ at q = (1/2, −1/4, 1/4) and 125 cm⁻¹ at q = (1/4, 1/4, 1/4). The softest has 62% of its kinetic energy on As and 38% on O, and moves the atoms mostly perpendicular to c.", "The spectrum has no gap wider than 6 cm⁻¹.", "The forces are those of its calculated antiferromagnetic order at 0 K."]}, "run_times": {"this_property": ["r²SCAN+U single point, 190 runs (spin-polarised): from 17 s (36 atoms, 4×4×4 k-mesh) to 2.2 min (72 atoms, 32 k-points) on 16 vCPUs (AMD EPYC), summing to 3.3 h.", "PBEsol+U single point, 2 runs (36 atoms, spin-polarised): 13 s (36 k-points) and 27 s (120 k-points) on 16 vCPUs (AMD EPYC).", "PBEsol+U relaxation (36 atoms, 36 k-points, spin-polarised, 6 steps): 18 s on 16 vCPUs (AMD EPYC).", "PBEsol+U single point with band energies, 3 runs (36 atoms, 120 k-points, spin-polarised): from 32 s (bands at 15 k-points) to 46 s (bands at 48 k-points) on 16 vCPUs (AMD EPYC), summing to 1.9 min.", "PBEsol+U DFPT permittivity and Born charges with their ground state (36 atoms, 45 k-points, 144-point k-mesh for the field's response in a reduced basis, spin-polarised): 12 min on 32 vCPUs (AMD EPYC).", "phonopy, phonon spectrum and thermal properties from given force constants (18 atoms): 8 s on 4 vCPUs (AMD EPYC).", "phonopy, phonon density of states from given force constants (18 atoms): 5 s on 4 vCPUs (AMD EPYC).", "phonopy, phonon dispersion from given force constants (18 atoms): 3 s on 4 vCPUs (AMD EPYC).", "Together these used 61 vCPU-hours."]}}